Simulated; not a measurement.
{"material": "amorphous SiO₂/largely crystalline HfO₂ with an oxide layer of 50% Cs and 50% Hg", "family": "dipole layers between amorphous silica and largely crystalline hafnia", "design": {"dopant": "Hg", "codopant": "Cs", "share": 50}, "added_cations_1e14_per_cm2": {"Cs": 3.63, "Hg": 3.63}, "method": "Learned potentials made this structure. NEP89 quenched the two films, and PET-MAD relaxed them, and then, with every mass set to 25 u, melted the middle of the stack at 5000 K, held it at 3200 K for 4.5 ps, cooled it to 1400 K in 9 ps and then to 100 K, and relaxed it. r²SCAN at 500 eV (PAW, Γ point, dipole correction) then relaxed it for up to 12 steps, towards 0.12 eV/Å. Atoms tagged 0 stayed where the potentials put them, and those tagged 2 moved as one body. The undoped stacks' and crystalline oxides' values were calculated beforehand in the DFT code, with the same PAW files. A threshold shift is the vacuum step of a blank, which is the same stack with a layer of HfO₂, less this stack's.", "check_against_measurements": "This method missed its check: for six elements, differences between mean shifts were 0.32 V off, where 0.25 was allowed and predicting no change gives 0.44. That supports a large change's direction, and not its size. The other quantities are unchecked. No measured shift was compared for Cs. No measured shift was compared for Hg.", "limits": "There is no silicon channel, gate metal or fixed charge, and the layer was put at the interface by hand. The potentials have no explicit long-range electrostatics. PET-MAD's energies favour large dipoles more than r²SCAN's do, so it probably exaggerates differences between layers. The slab's free faces can set its gap. The melt's height is fixed by an assumed volume for each oxide, which the added thickness mostly repeats.", "note": "This is one small glass. Its step scatters from glass to glass by 0.6 to 1.2 V, depending on the layer, so only the mean of many is a prediction. A state's shares are as the DFT code divides it among the atoms, and another division would give other shares.", "zero_of_the_shifts": "The blank only adds HfO₂ to HfO₂, which should shift nothing, yet its vacuum step lies 0.26 ± 0.05 V from that of the stack with no layer, for an unknown cause. So the zero of these shifts is unsure by about that much, and those from the blank were mostly more negative than the measured ones.", "threshold_shift_of_all_cells_V": {"mean": -1.656, "standard_error": 0.107, "cells": 99, "mean_from_the_stack_with_no_layer": -1.392}, "r2SCAN": {"vacuum_step_hafnia_less_silica_eV": -0.8, "slab_gap_eV": 2.692, "highest_filled_state_shares": {"Si": 0.0, "O": 0.81, "Hf": 0.04, "Cs": 0.0, "Hg": 0.15}, "lowest_empty_state_shares": {"Si": 0.01, "O": 0.51, "Hf": 0.04, "Cs": 0.05, "Hg": 0.39}, "threshold_shift_V": -0.593, "largest_force_left_eV_per_angstrom": 0.085, "dopants": {"Cs": {"effective_coordination_number": 6.25, "oxygen_bond_angstrom": 3.193, "share_of_its_oxygens_on_Si": 0.5, "share_of_its_oxygens_on_Hf": 0.5}, "Hg": {"effective_coordination_number": 3.08, "oxygen_bond_angstrom": 2.12, "share_of_its_oxygens_on_Si": 0.17, "share_of_its_oxygens_on_Hf": 0.75}}, "Si_O_Si_bridges": 46, "oxygens_on_one_Si": 4, "O_O_bonds": 0}, "structure_from_the_learned_potentials": {"cell_angstrom": [10.5, 10.5, 30.0], "elements": "Si O O O O O O O O O Si Si O Si O O O O O Si O O Si Si Si O O Si O O O O O Si Si Si Si O O O Si O Si O O Si O Si O O O O O O O Si Si O O Si O Si Si O O Si O O O O O Si Hf Hf O Hf Hf O O O Hf O Hf O O O O O O O O O O O Hf Hf O O O O O O O O O O O Hf O O O Hf O Hf Hf O Hf O O Hf O Hf Hf O O Hf O O Hf O O Hf Hf O Hf O O O Hf O Hf O O Hf Cs Cs Hg O Cs O O O Hg Hg O O Hg Cs", "tags": "01001000000011111010000110011010001111010101011010101011001001100001111011121212221222222221112211222112122112121211121212221112211121211112122111111111111111", "positions_angstrom": [[1.001, 0.464, 6.436], [0.833, 9.274, 10.263], [0.733, 9.462, 5.81], [10.414, 1.648, 6.095], [2.932, 9.358, 12.154], [9.079, 9.995, 8.774], [3.467, 5.588, 7.649], [7.79, 6.24, 5.448], [2.524, 7.428, 5.823], [0.857, 7.606, 7.761], [3.625, 1.691, 6.9], [9.263, 5.832, 6.031], [9.372, 1.897, 12.548], [3.957, 8.582, 13.161], [6.717, 2.944, 12.39], [9.092, 4.301, 11.844], [8.276, 6.767, 11.7], [1.061, 4.887, 7.998], [0.677, 0.038, 12.518], [0.24, 6.236, 8.391], [2.949, 3.075, 7.387], [9.174, 3.035, 8.128], [0.988, 7.881, 6.159], [8.908, 5.65, 10.812], [2.573, 3.798, 11.43], [4.939, 6.402, 5.5], [7.831, 2.153, 6.07], [0.309, 1.496, 11.826], [10.299, 6.125, 9.976], [4.55, 7.909, 7.58], [5.014, 1.717, 10.518], [6.599, 3.22, 8.128], [0.977, 0.293, 8.042], [2.572, 4.368, 8.261], [8.263, 2.902, 11.814], [0.083, 10.403, 9.313], [1.869, 6.452, 12.996], [7.245, 9.173, 10.658], [10.41, 6.859, 5.439], [5.395, 8.382, 12.381], [3.802, 6.824, 6.615], [8.007, 2.333, 10.322], [9.294, 2.764, 6.504], [7.934, 4.88, 9.71], [5.089, 1.95, 6.232], [5.718, 8.582, 10.813], [2.735, 3.954, 9.825], [7.906, 3.385, 9.105], [1.504, 2.616, 11.915], [3.947, 0.714, 8.134], [4.861, 1.253, 13.228], [9.305, 6.053, 7.655], [0.03, 1.215, 10.266], [6.349, 5.993, 7.61], [2.018, 5.228, 11.953], [5.171, 2.259, 12.072], [7.565, 9.588, 9.104], [6.233, 4.165, 5.674], [0.967, 7.736, 12.445], [6.339, 5.727, 6.004], [6.504, 0.295, 8.878], [4.987, 0.532, 9.394], [1.364, 9.202, 11.805], [2.498, 0.951, 5.988], [7.126, 8.416, 8.085], [6.422, 2.822, 6.541], [9.533, 4.225, 5.779], [1.316, 5.813, 14.366], [5.624, 7.226, 9.922], [4.045, 3.518, 12.101], [4.66, 9.628, 10.156], [5.906, 7.376, 8.316], [1.68, 2.843, 20.45], [8.643, 2.741, 20.403], [8.69, 4.073, 18.854], [8.71, 7.115, 24.133], [5.224, 8.637, 20.377], [1.707, 8.369, 22.548], [3.461, 1.806, 20.573], [1.71, 0.395, 22.743], [3.459, 9.782, 23.032], [5.209, 8.37, 22.55], [7.099, 5.474, 19.092], [10.462, 5.965, 24.556], [3.459, 3.158, 24.503], [8.71, 5.643, 22.747], [10.459, 8.405, 24.505], [5.208, 3.119, 22.547], [6.955, 3.157, 24.502], [6.959, 8.408, 24.508], [3.461, 0.718, 24.557], [6.867, 5.187, 17.092], [1.532, 1.546, 18.805], [4.786, 2.194, 18.475], [3.46, 4.53, 23.032], [10.459, 9.78, 23.035], [3.459, 9.645, 20.921], [6.903, 1.282, 16.226], [10.46, 3.157, 24.501], [6.958, 0.718, 24.561], [1.71, 3.12, 22.547], [6.986, 9.54, 20.961], [1.751, 9.555, 18.87], [3.46, 5.968, 24.559], [6.635, 7.37, 19.636], [8.708, 8.37, 22.55], [5.211, 0.394, 22.743], [0.006, 0.253, 19.331], [2.95, 6.09, 17.165], [5.208, 5.644, 22.744], [3.324, 4.337, 20.888], [6.959, 9.78, 23.037], [10.428, 5.533, 17.071], [1.711, 7.115, 24.13], [5.144, 3.051, 20.322], [8.991, 9.396, 18.775], [3.487, 0.693, 18.8], [8.708, 0.393, 22.748], [10.432, 1.609, 20.829], [5.21, 1.865, 24.13], [8.961, 6.507, 19.705], [8.709, 1.866, 24.132], [5.209, 7.115, 24.133], [6.958, 5.969, 24.557], [5.121, 4.794, 19.105], [1.297, 6.566, 16.209], [6.83, 1.893, 20.353], [10.46, 0.718, 24.557], [1.71, 1.867, 24.13], [9.015, 1.489, 18.702], [1.312, 6.659, 19.541], [1.917, 8.347, 20.419], [6.958, 4.531, 23.032], [10.482, 9.27, 20.87], [10.46, 4.531, 23.031], [3.319, 0.73, 16.726], [6.999, 4.37, 20.858], [3.727, 7.249, 20.074], [8.523, 8.344, 20.337], [1.712, 5.645, 22.74], [10.407, 5.253, 19.075], [3.455, 8.409, 24.502], [8.708, 3.119, 22.548], [3.222, 5.546, 19.116], [9.964, 2.634, 16.182], [3.41, 3.353, 15.554], [6.671, 3.23, 16.776], [0.729, 8.384, 15.801], [8.613, 8.977, 13.44], [5.086, 9.853, 18.795], [4.178, 9.148, 14.628], [1.702, 4.15, 18.851], [2.037, 9.823, 16.175], [7.043, 0.404, 18.45], [10.467, 4.2, 20.869], [3.362, 7.052, 13.296], [5.39, 0.228, 15.284], [6.353, 5.708, 13.592]]}, "structure_after_r2SCAN": {"cell_angstrom": [10.5, 10.5, 30.0], "elements": "Si O O O O O O O O O Si Si O Si O O O O O Si O O Si Si Si O O Si O O O O O Si Si Si Si O O O Si O Si O O Si O Si O O O O O O O Si Si O O Si O Si Si O O Si O O O O O Si Hf Hf O Hf Hf O O O Hf O Hf O O O O O O O O O O O Hf Hf O O O O O O O O O O O Hf O O O Hf O Hf Hf O Hf O O Hf O Hf Hf O O Hf O O Hf O O Hf Hf O Hf O O O Hf O Hf O O Hf Cs Cs Hg O Cs O O O Hg Hg O O Hg Cs", "tags": "01001000000011111010000110011010001111010101011010101011001001100001111011121212221222222221112211222112122112121211121212221112211121211112122111111111111111", "positions_angstrom": [[1.001, 0.464, 6.436], [0.807, 9.288, 10.231], [0.733, 9.462, 5.81], [10.414, 1.648, 6.095], [2.874, 9.339, 12.104], [9.079, 9.995, 8.774], [3.467, 5.588, 7.649], [7.79, 6.24, 5.448], [2.524, 7.428, 5.823], [0.857, 7.606, 7.761], [3.625, 1.691, 6.9], [9.263, 5.832, 6.031], [9.352, 1.918, 12.537], [3.867, 8.557, 13.13], [6.683, 2.946, 12.378], [9.052, 4.321, 11.844], [8.258, 6.799, 11.663], [1.061, 4.887, 7.998], [0.635, 0.045, 12.494], [0.24, 6.236, 8.391], [2.949, 3.075, 7.387], [9.174, 3.035, 8.128], [0.988, 7.881, 6.159], [8.891, 5.664, 10.802], [2.554, 3.791, 11.409], [4.939, 6.402, 5.5], [7.831, 2.153, 6.07], [0.281, 1.506, 11.81], [10.292, 6.121, 9.971], [4.55, 7.909, 7.58], [5.011, 1.785, 10.441], [6.599, 3.22, 8.128], [0.977, 0.293, 8.042], [2.572, 4.368, 8.261], [8.232, 2.918, 11.814], [0.07, 10.421, 9.305], [1.767, 6.449, 12.913], [7.222, 9.178, 10.657], [10.41, 6.859, 5.439], [5.322, 8.361, 12.373], [3.802, 6.824, 6.615], [7.995, 2.339, 10.322], [9.294, 2.764, 6.504], [7.931, 4.883, 9.697], [5.089, 1.95, 6.232], [5.692, 8.594, 10.816], [2.742, 3.935, 9.81], [7.906, 3.385, 9.105], [1.478, 2.619, 11.899], [3.947, 0.714, 8.134], [4.828, 1.16, 13.071], [9.305, 6.053, 7.655], [0.007, 1.235, 10.248], [6.349, 5.993, 7.61], [1.988, 5.225, 11.889], [5.146, 2.261, 12.015], [7.565, 9.588, 9.104], [6.233, 4.165, 5.674], [0.891, 7.732, 12.353], [6.339, 5.727, 6.004], [6.504, 0.295, 8.878], [4.989, 0.546, 9.386], [1.307, 9.206, 11.774], [2.498, 0.951, 5.988], [7.126, 8.416, 8.085], [6.422, 2.822, 6.541], [9.533, 4.225, 5.779], [1.09, 5.817, 14.226], [5.603, 7.241, 9.916], [4.017, 3.511, 12.093], [4.652, 9.661, 10.17], [5.906, 7.376, 8.316], [1.108, 2.968, 20.124], [8.087, 2.876, 20.088], [8.135, 4.2, 18.527], [8.13, 7.234, 23.807], [4.652, 8.752, 20.058], [1.127, 8.489, 22.222], [2.89, 1.942, 20.244], [1.13, 0.514, 22.417], [2.879, 9.901, 22.706], [4.629, 8.489, 22.224], [6.531, 5.609, 18.775], [9.883, 6.085, 24.23], [2.879, 3.278, 24.177], [8.13, 5.762, 22.421], [9.88, 8.524, 24.179], [4.628, 3.238, 22.221], [6.376, 3.277, 24.177], [6.379, 8.527, 24.182], [2.881, 0.838, 24.231], [6.379, 5.306, 16.764], [0.968, 1.669, 18.471], [4.262, 2.29, 18.175], [2.88, 4.65, 22.706], [9.88, 9.899, 22.709], [2.884, 9.789, 20.575], [6.684, 1.407, 15.954], [9.88, 3.276, 24.175], [6.379, 0.837, 24.236], [1.13, 3.239, 22.221], [6.408, 9.663, 20.634], [1.175, 9.667, 18.527], [2.88, 6.087, 24.233], [6.06, 7.502, 19.3], [8.129, 8.489, 22.224], [4.632, 0.513, 22.417], [-0.565, 0.374, 19.015], [2.479, 6.252, 16.926], [4.628, 5.764, 22.418], [2.748, 4.457, 20.572], [6.379, 9.9, 22.711], [9.886, 5.702, 16.751], [1.131, 7.234, 23.804], [4.592, 3.174, 19.994], [8.432, 9.497, 18.45], [2.929, 0.807, 18.502], [8.129, 0.513, 22.422], [9.872, 1.732, 20.511], [4.63, 1.984, 23.804], [8.38, 6.631, 19.394], [8.129, 1.985, 23.806], [4.629, 7.234, 23.807], [6.378, 6.088, 24.231], [4.558, 4.92, 18.779], [0.84, 6.695, 15.983], [6.276, 2.025, 20.056], [9.88, 0.837, 24.231], [1.131, 1.986, 23.804], [8.454, 1.614, 18.398], [0.741, 6.799, 19.21], [1.342, 8.483, 20.096], [6.378, 4.65, 22.706], [9.904, 9.401, 20.545], [9.881, 4.65, 22.705], [2.841, 0.875, 16.412], [6.433, 4.503, 20.526], [3.144, 7.375, 19.816], [7.948, 8.467, 20.018], [1.132, 5.764, 22.414], [9.834, 5.397, 18.759], [2.876, 8.528, 24.176], [8.129, 3.239, 22.222], [2.661, 5.681, 18.861], [9.834, 2.757, 15.968], [3.176, 3.567, 15.477], [6.44, 3.34, 16.442], [0.341, 8.495, 15.404], [8.507, 9.017, 13.5], [4.519, 9.954, 18.465], [4.018, 9.131, 14.601], [1.13, 4.283, 18.528], [1.634, 9.935, 15.822], [6.476, 0.505, 18.19], [9.893, 4.33, 20.54], [3.253, 7.036, 13.267], [5.123, 0.279, 15.207], [6.305, 5.738, 13.58]]}, "run_times": ["melt and quench of 2 cells with the learned potential PET-MAD, 64 runs (158 atoms): 2,548 to 8,130 s each on 4 vCPUs (AMD EPYC, Intel Xeon).", "r²SCAN relaxation, 119 runs (158 atoms): 164 to 1,508 s each on 16 vCPUs (AMD EPYC, Intel Xeon).", "HSE06 single point, 3 runs (158 atoms): 474 to 675 s each on 16 vCPUs (AMD EPYC)."]}